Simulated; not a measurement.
{"material": "amorphous La₀.₈B₀.₂O₁.₅ on 4H-SiC", "family": "amorphous insulators on GaN and silicon carbide", "design": {"channel": "4H-SiC", "host": "La", "guest": "B", "share": 0.2, "nitrogen": 0}, "what": "one periodic stack of amorphous La₀.₈B₀.₂O₁.₅ and 4H-SiC(0001), with two interfaces", "formula": "La29B7C120H24O66Si120", "method": "Quenched from the melt with the learned potential PET-MAD, and partly relaxed in r²SCAN with the channel's inner planes held. The barriers use this stack's line-up, HSE06 edges for the channel, and dielectric-dependent PBE0 edges for the vibrating glass. The channel is two mirrored halves, whose backs are capped with hydrogen and face each other across a gap.", "check_against_measurements": {"summary": "Barriers for holes were compared with 18 photoemission values from three groups, mostly of simple oxides on GaN. A change of insulator within one group's values was 0.63 eV off, against 1.03 eV for predicting no change, but among the metal oxides alone it was hardly better than predicting no change. Barriers for electrons failed the same check (1.6 eV off, no better than no change), and oxynitrides, the interface's own dipole and the other properties are unchecked.", "properties": {"barrier for holes": {"bar": "missed, with an error in a change of 0.63 eV, where 0.5 was allowed and predicting no change gives 1.03", "least_change_taken_as_resolved": "0.65 eV"}}, "failed": {"barrier for electrons": "an error in a change of 1.63 eV, against a bar of 0.50 and 1.60 for predicting no change"}}, "caveats": ["The hybrid's gaps of these glasses can miss those of real films by about 2 eV either way. Silica's is 9.9 eV against a measured 8.9 (Afanas'ev and Stesmans, 2000), and MgO's barriers on GaN are 2.3 eV for holes and 0.1 for electrons, against a measured 1.2 and 2.8 (Supardan and colleagues, 2019)."], "caution": "Some of these results are doubtful; see the notes after them.", "quench_ps": 13.8, "barriers_ev": {"electrons": 1.378, "holes": 1.119}, "r2scan_gap_at_one_k_point_ev": 1.755, "largest_force_left_ev_angstrom": 0.13, "structure_from_learned_potential": {"lattice_angstrom": [[9.228, 5.328, 0.0], [-9.228, 5.328, 0.0], [0.0, 0.0, 46.159]], "sites_fractional": [["Si", 0.0015, 0.5024, 0.5966], ["Si", 0.165, 0.8378, 0.5948], ["Si", 0.0068, 0.0098, 0.5927], ["Si", 0.1689, 0.3352, 0.5923], ["Si", 0.3357, 0.6664, 0.595], ["Si", 0.3313, 0.1722, 0.5919], ["Si", 0.5103, 0.5087, 0.5929], ["Si", 0.6708, 0.8331, 0.5918], ["Si", 0.4986, 1.0, 0.5958], ["Si", 0.6645, 0.3311, 0.5947], ["Si", 0.8351, 0.6717, 0.5909], ["Si", 0.8313, 0.1661, 0.5959], ["C", 0.1682, 0.6694, 0.5818], ["C", 0.3341, 0.0036, 0.5811], ["C", 0.168, 0.1713, 0.5777], ["C", 0.3376, 0.502, 0.5806], ["C", 0.5016, 0.8348, 0.5812], ["C", 0.5017, 0.3369, 0.5804], ["C", 0.6696, 0.6696, 0.5774], ["C", 0.836, 0.0034, 0.5806], ["C", 0.6657, 0.1656, 0.5811], ["C", 0.8342, 0.5007, 0.5813], ["C", 0.002, 0.8394, 0.5798], ["C", 0.9998, 0.3349, 0.5817], ["Si", 0.1667, 0.6669, 0.54], ["Si", 0.3337, 0.0003, 0.5395], ["Si", 0.1667, 0.1673, 0.5379], ["Si", 0.3341, 0.5005, 0.5392], ["Si", 0.4998, 0.8338, 0.5396], ["Si", 0.5005, 0.3341, 0.5391], ["Si", 0.6668, 0.6669, 0.5377], ["Si", 0.8339, 0.001, 0.5392], ["Si", 0.6664, 0.1661, 0.5398], ["Si", 0.8337, 0.4995, 0.5396], ["Si", 0.0007, 0.8347, 0.5388], ["Si", 0.9994, 0.3336, 0.5398], ["C", 0.1667, 0.5, 0.5256], ["C", 0.3333, 0.8333, 0.5256], ["C", 0.1667, 1.0, 0.5256], ["C", 0.3333, 0.3333, 0.5256], ["C", 0.5, 0.6667, 0.5256], ["C", 0.5, 0.1667, 0.5256], ["C", 0.6667, 0.5, 0.5256], ["C", 0.8333, 0.8333, 0.5256], ["C", 0.6667, 1.0, 0.5256], ["C", 0.8333, 0.3333, 0.5256], ["C", 0.0, 0.6667, 0.5256], ["C", 0.0, 0.1667, 0.5256], ["Si", 0.1667, 0.5, 0.4846], ["Si", 0.3333, 0.8333, 0.4846], ["Si", 0.1667, 1.0, 0.4846], ["Si", 0.3333, 0.3333, 0.4846], ["Si", 0.5, 0.6667, 0.4846], ["Si", 0.5, 0.1667, 0.4846], ["Si", 0.6667, 0.5, 0.4846], ["Si", 0.8333, 0.8333, 0.4846], ["Si", 0.6667, 1.0, 0.4846], ["Si", 0.8333, 0.3333, 0.4846], ["Si", 0.0, 0.6667, 0.4846], ["Si", 0.0, 0.1667, 0.4846], ["C", 0.1667, 0.6667, 0.4709], ["C", 0.3333, 0.0, 0.4709], ["C", 0.1667, 0.1667, 0.4709], ["C", 0.3333, 0.5, 0.4709], ["C", 0.5, 0.8333, 0.4709], ["C", 0.5, 0.3333, 0.4709], ["C", 0.6667, 0.6667, 0.4709], ["C", 0.8333, 0.0, 0.4709], ["C", 0.6667, 0.1667, 0.4709], ["C", 0.8333, 0.5, 0.4709], ["C", 0.0, 0.8333, 0.4709], ["C", 0.0, 0.3333, 0.4709], ["Si", 0.1667, 0.6667, 0.43], ["Si", 0.3333, 0.0, 0.43], ["Si", 0.1667, 0.1667, 0.43], ["Si", 0.3333, 0.5, 0.43], ["Si", 0.5, 0.8333, 0.43], ["Si", 0.5, 0.3333, 0.43], ["Si", 0.6667, 0.6667, 0.43], ["Si", 0.8333, 0.0, 0.43], ["Si", 0.6667, 0.1667, 0.43], ["Si", 0.8333, 0.5, 0.43], ["Si", 0.0, 0.8333, 0.43], ["Si", 0.0, 0.3333, 0.43], ["C", 1.0, 0.5, 0.4165], ["C", 0.1667, 0.8333, 0.4165], ["C", 0.0, 0.0, 0.4165], ["C", 0.1667, 0.3333, 0.4165], ["C", 0.3333, 0.6667, 0.4165], ["C", 0.3333, 0.1667, 0.4165], ["C", 0.5, 0.5, 0.4165], ["C", 0.6667, 0.8333, 0.4165], ["C", 0.5, 1.0, 0.4165], ["C", 0.6667, 0.3333, 0.4165], ["C", 0.8333, 0.6667, 0.4165], ["C", 0.8333, 0.1667, 0.4165], ["Si", 1.0, 0.5, 0.3755], ["Si", 0.1667, 0.8333, 0.3755], ["Si", 0.0, 0.0, 0.3755], ["Si", 0.1667, 0.3333, 0.3755], ["Si", 0.3333, 0.6667, 0.3755], ["Si", 0.3333, 0.1667, 0.3755], ["Si", 0.5, 0.5, 0.3755], ["Si", 0.6667, 0.8333, 0.3755], ["Si", 0.5, 1.0, 0.3755], ["Si", 0.6667, 0.3333, 0.3755], ["Si", 0.8333, 0.6667, 0.3755], ["Si", 0.8333, 0.1667, 0.3755], ["C", 0.1667, 0.6667, 0.3618], ["C", 0.3333, 0.0, 0.3618], ["C", 0.1667, 0.1667, 0.3618], ["C", 0.3333, 0.5, 0.3618], ["C", 0.5, 0.8333, 0.3618], ["C", 0.5, 0.3333, 0.3618], ["C", 0.6667, 0.6667, 0.3618], ["C", 0.8333, 0.0, 0.3618], ["C", 0.6667, 0.1667, 0.3618], ["C", 0.8333, 0.5, 0.3618], ["C", 0.0, 0.8333, 0.3618], ["C", 0.0, 0.3333, 0.3618], ["H", 0.1667, 0.6667, 0.3387], ["H", 0.3333, 0.0, 0.3387], ["H", 0.1667, 0.1667, 0.3387], ["H", 0.3333, 0.5, 0.3387], ["H", 0.5, 0.8333, 0.3387], ["H", 0.5, 0.3333, 0.3387], ["H", 0.6667, 0.6667, 0.3387], ["H", 0.8333, 0.0, 0.3387], ["H", 0.6667, 0.1667, 0.3387], ["H", 0.8333, 0.5, 0.3387], ["H", 0.0, 0.8333, 0.3387], ["H", 0.0, 0.3333, 0.3387], ["Si", 0.9975, 0.5002, 0.9983], ["Si", 0.1615, 0.8325, 0.0014], ["Si", 0.9991, 0.9938, 0.0008], ["Si", 0.1695, 0.3341, 0.9989], ["Si", 0.3335, 0.6681, 0.9972], ["Si", 0.3315, 0.1644, 0.0081], ["Si", 0.501, 0.4979, 0.0028], ["Si", 0.6628, 0.8281, 0.9987], ["Si", 0.4981, 0.0002, 0.9986], ["Si", 0.6662, 0.3333, 0.002], ["Si", 0.8313, 0.6642, 0.9984], ["Si", 0.8337, 0.1659, 0.997], ["C", 0.1667, 0.6672, 0.0124], ["C", 0.3315, 0.9975, 0.0143], ["C", 0.1643, 0.1644, 0.0138], ["C", 0.3346, 0.5017, 0.0129], ["C", 0.4986, 0.8339, 0.0125], ["C", 0.4986, 0.3305, 0.0156], ["C", 0.6665, 0.6649, 0.0139], ["C", 0.833, 0.9985, 0.0119], ["C", 0.6668, 0.1657, 0.0125], ["C", 0.8319, 0.4994, 0.0136], ["C", 0.9961, 0.8293, 0.0146], ["C", 0.0003, 0.3326, 0.0121], ["Si", 0.1666, 0.6662, 0.0539], ["Si", 0.3332, 0.9988, 0.0556], ["Si", 0.1654, 0.1664, 0.0555], ["Si", 0.3333, 0.5014, 0.0543], ["Si", 0.4997, 0.8332, 0.0538], ["Si", 0.5003, 0.3334, 0.0564], ["Si", 0.6671, 0.6671, 0.0546], ["Si", 0.8329, 0.9997, 0.0538], ["Si", 0.6677, 0.1663, 0.0541], ["Si", 0.8337, 0.5003, 0.0544], ["Si", 0.9984, 0.8318, 0.055], ["Si", 0.9996, 0.3333, 0.0536], ["C", 0.1667, 0.5, 0.0681], ["C", 0.3333, 0.8333, 0.0681], ["C", 0.1667, 1.0, 0.0681], ["C", 0.3333, 0.3333, 0.0681], ["C", 0.5, 0.6667, 0.0681], ["C", 0.5, 0.1667, 0.0681], ["C", 0.6667, 0.5, 0.0681], ["C", 0.8333, 0.8333, 0.0681], ["C", 0.6667, 1.0, 0.0681], ["C", 0.8333, 0.3333, 0.0681], ["C", 0.0, 0.6667, 0.0681], ["C", 0.0, 0.1667, 0.0681], ["Si", 0.1667, 0.5, 0.1091], ["Si", 0.3333, 0.8333, 0.1091], ["Si", 0.1667, 1.0, 0.1091], ["Si", 0.3333, 0.3333, 0.1091], ["Si", 0.5, 0.6667, 0.1091], ["Si", 0.5, 0.1667, 0.1091], ["Si", 0.6667, 0.5, 0.1091], ["Si", 0.8333, 0.8333, 0.1091], ["Si", 0.6667, 1.0, 0.1091], ["Si", 0.8333, 0.3333, 0.1091], ["Si", 0.0, 0.6667, 0.1091], ["Si", 0.0, 0.1667, 0.1091], ["C", 0.1667, 0.6667, 0.1228], ["C", 0.3333, 0.0, 0.1228], ["C", 0.1667, 0.1667, 0.1228], ["C", 0.3333, 0.5, 0.1228], ["C", 0.5, 0.8333, 0.1228], ["C", 0.5, 0.3333, 0.1228], ["C", 0.6667, 0.6667, 0.1228], ["C", 0.8333, 0.0, 0.1228], ["C", 0.6667, 0.1667, 0.1228], ["C", 0.8333, 0.5, 0.1228], ["C", 0.0, 0.8333, 0.1228], ["C", 0.0, 0.3333, 0.1228], ["Si", 0.1667, 0.6667, 0.1637], ["Si", 0.3333, 0.0, 0.1637], ["Si", 0.1667, 0.1667, 0.1637], ["Si", 0.3333, 0.5, 0.1637], ["Si", 0.5, 0.8333, 0.1637], ["Si", 0.5, 0.3333, 0.1637], ["Si", 0.6667, 0.6667, 0.1637], ["Si", 0.8333, 0.0, 0.1637], ["Si", 0.6667, 0.1667, 0.1637], ["Si", 0.8333, 0.5, 0.1637], ["Si", 0.0, 0.8333, 0.1637], ["Si", 0.0, 0.3333, 0.1637], ["C", 1.0, 0.5, 0.1772], ["C", 0.1667, 0.8333, 0.1772], ["C", 0.0, 0.0, 0.1772], ["C", 0.1667, 0.3333, 0.1772], ["C", 0.3333, 0.6667, 0.1772], ["C", 0.3333, 0.1667, 0.1772], ["C", 0.5, 0.5, 0.1772], ["C", 0.6667, 0.8333, 0.1772], ["C", 0.5, 1.0, 0.1772], ["C", 0.6667, 0.3333, 0.1772], ["C", 0.8333, 0.6667, 0.1772], ["C", 0.8333, 0.1667, 0.1772], ["Si", 1.0, 0.5, 0.2182], ["Si", 0.1667, 0.8333, 0.2182], ["Si", 0.0, 0.0, 0.2182], ["Si", 0.1667, 0.3333, 0.2182], ["Si", 0.3333, 0.6667, 0.2182], ["Si", 0.3333, 0.1667, 0.2182], ["Si", 0.5, 0.5, 0.2182], ["Si", 0.6667, 0.8333, 0.2182], ["Si", 0.5, 1.0, 0.2182], ["Si", 0.6667, 0.3333, 0.2182], ["Si", 0.8333, 0.6667, 0.2182], ["Si", 0.8333, 0.1667, 0.2182], ["C", 0.1667, 0.6667, 0.2319], ["C", 0.3333, 0.0, 0.2319], ["C", 0.1667, 0.1667, 0.2319], ["C", 0.3333, 0.5, 0.2319], ["C", 0.5, 0.8333, 0.2319], ["C", 0.5, 0.3333, 0.2319], ["C", 0.6667, 0.6667, 0.2319], ["C", 0.8333, 0.0, 0.2319], ["C", 0.6667, 0.1667, 0.2319], ["C", 0.8333, 0.5, 0.2319], ["C", 0.0, 0.8333, 0.2319], ["C", 0.0, 0.3333, 0.2319], ["H", 0.1667, 0.6667, 0.255], ["H", 0.3333, 0.0, 0.255], ["H", 0.1667, 0.1667, 0.255], ["H", 0.3333, 0.5, 0.255], ["H", 0.5, 0.8333, 0.255], ["H", 0.5, 0.3333, 0.255], ["H", 0.6667, 0.6667, 0.255], ["H", 0.8333, 0.0, 0.255], ["H", 0.6667, 0.1667, 0.255], ["H", 0.8333, 0.5, 0.255], ["H", 0.0, 0.8333, 0.255], ["H", 0.0, 0.3333, 0.255], ["La", 0.629, 0.1719, 0.9249], ["O", 0.5128, 0.4742, 0.9674], ["O", 0.4017, 0.265, 0.8462], ["O", 0.8228, 0.1529, 0.6312], ["La", 0.1871, 0.5131, 0.8627], ["O", 0.992, 0.505, 0.9637], ["O", 0.6546, 0.8106, 0.9641], ["La", 0.9813, 0.2749, 0.6705], ["O", 0.287, 0.4439, 0.9005], ["O", 0.8406, 0.3261, 0.7675], ["La", 0.3161, 0.8424, 0.9237], ["O", 0.4885, 0.9912, 0.6316], ["O", 0.2509, 0.6008, 0.771], ["La", 0.92, 0.8248, 0.7672], ["La", 0.4548, 0.0579, 0.848], ["O", 0.4828, 0.8772, 0.8116], ["O", 0.863, 0.769, 0.8154], ["B", 0.5281, 0.3462, 0.831], ["O", 0.2794, 0.9857, 0.8137], ["O", 0.5767, 0.4837, 0.8199], ["O", 0.2481, 0.9617, 0.686], ["La", 0.9974, 0.9054, 0.6718], ["O", 0.1303, 0.6273, 0.9031], ["O", 0.055, 0.2967, 0.7307], ["O", 0.8276, 0.1616, 0.9616], ["O", 0.018, 0.5157, 0.8253], ["O", 0.648, 0.319, 0.6297], ["O", 0.7122, 0.6925, 0.6684], ["O", 0.8633, 0.0278, 0.6928], ["O", 0.2296, 0.8017, 0.7236], ["La", 0.6364, 0.2894, 0.7327], ["O", 0.4261, 0.6486, 0.8334], ["O", 0.7062, 0.8296, 0.7499], ["O", 0.0072, 0.1533, 0.908], ["O", 0.5958, 0.0995, 0.6966], ["B", 0.1788, 0.1859, 0.6393], ["O", 0.1806, 0.1932, 0.6701], ["O", 0.6898, 0.7315, 0.9007], ["O", 0.82, 0.6843, 0.6263], ["La", 0.4602, 0.1603, 0.665], ["La", 0.0682, 0.7711, 0.8395], ["La", 0.8078, 0.4886, 0.8004], ["La", 0.0665, 0.5315, 0.7275], ["O", 0.0417, 0.0498, 0.6282], ["La", 0.6347, 0.6409, 0.717], ["O", 0.8642, 0.3756, 0.6995], ["O", 0.3346, 0.6689, 0.9618], ["O", 0.4771, 0.7242, 0.6873], ["B", 0.4118, 0.7706, 0.8317], ["O", 0.066, 0.7351, 0.7834], ["O", 0.1147, 0.3035, 0.8357], ["O", 0.6824, 0.8112, 0.6272], ["La", 0.4489, 0.5795, 0.7807], ["O", 0.0065, 0.0818, 0.7724], ["O", 0.7377, 0.5529, 0.7544], ["O", 0.0164, 0.9817, 0.965], ["O", 0.1754, 0.3173, 0.6283], ["La", 0.3719, 0.5024, 0.6678], ["O", 0.4778, 0.0088, 0.9642], ["La", 0.0674, 0.3766, 0.792], ["O", 0.6434, 0.3414, 0.9664], ["La", 0.8854, 0.5891, 0.9162], ["La", 0.0518, 0.3728, 0.9305], ["O", 0.6166, 0.2865, 0.8262], ["O", 0.2803, 0.3448, 0.7833], ["O", 0.3955, 0.0676, 0.8978], ["La", 0.8078, 0.9536, 0.9258], ["B", 0.1934, 0.8997, 0.713], ["O", 0.1014, 0.9393, 0.7261], ["La", 0.4836, 0.6081, 0.9279], ["O", 0.3084, 0.1854, 0.6274], ["B", 0.0766, 0.9082, 0.9505], ["La", 0.6932, 0.6911, 0.8523], ["La", 0.2147, 0.1598, 0.8951], ["La", 0.2419, 0.2294, 0.7381], ["O", 0.999, 0.5011, 0.6321], ["O", 0.3207, 0.7834, 0.852], ["O", 0.5768, 0.9382, 0.9113], ["La", 0.3106, 0.8757, 0.773], ["O", 0.1143, 0.0004, 0.8589], ["O", 0.1566, 0.8561, 0.9657], ["O", 0.9972, 0.6917, 0.6857], ["O", 0.8572, 0.6307, 0.8667], ["O", 0.1509, 0.8442, 0.6297], ["B", 0.5866, 0.4172, 0.9519], ["La", 0.2229, 0.7336, 0.6636], ["O", 0.8333, 0.6662, 0.9635], ["O", 0.5771, 0.3852, 0.6919], ["La", 0.6356, 0.9404, 0.6674], ["O", 0.5516, 0.5454, 0.6284], ["O", 0.0762, 0.9003, 0.9217], ["La", 0.8055, 0.4991, 0.6638], ["O", 0.5899, 0.4251, 0.9233], ["O", 0.8379, 0.3549, 0.9088], ["O", 0.4069, 0.1425, 0.7503], ["B", 0.6901, 0.6845, 0.6381], ["O", 0.1694, 0.5071, 0.6845], ["La", 0.1745, 0.1406, 0.8167], ["O", 0.4131, 0.4787, 0.7305], ["O", 0.3391, 0.6537, 0.6301], ["O", 0.1846, 0.3283, 0.9646], ["La", 0.837, 0.0933, 0.7409]]}, "structure_after_r2scan": {"lattice_angstrom": [[9.228, 5.328, 0.0], [-9.228, 5.328, 0.0], [0.0, 0.0, 46.159]], "sites_fractional": [["Si", 0.9996, 0.5007, 0.5965], ["Si", 0.164, 0.8364, 0.5949], ["Si", 0.0052, 0.0079, 0.5925], ["Si", 0.1672, 0.3338, 0.5924], ["Si", 0.3345, 0.6651, 0.5951], ["Si", 0.33, 0.1711, 0.5918], ["Si", 0.5086, 0.5069, 0.5927], ["Si", 0.6697, 0.8318, 0.5917], ["Si", 0.4977, 0.9985, 0.5957], ["Si", 0.6619, 0.3287, 0.5944], ["Si", 0.8339, 0.6702, 0.5911], ["Si", 0.8296, 0.1642, 0.5957], ["C", 0.1671, 0.6682, 0.5818], ["C", 0.3331, 0.0026, 0.5811], ["C", 0.1667, 0.1701, 0.5777], ["C", 0.336, 0.5007, 0.5806], ["C", 0.5007, 0.8334, 0.5811], ["C", 0.5001, 0.3357, 0.5801], ["C", 0.6687, 0.6684, 0.5773], ["C", 0.8348, 0.0018, 0.5804], ["C", 0.6648, 0.1644, 0.5809], ["C", 0.8324, 0.4994, 0.5813], ["C", 0.0009, 0.8376, 0.5798], ["C", 0.9986, 0.3337, 0.5816], ["Si", 0.1666, 0.6667, 0.5402], ["Si", 0.3336, 0.0002, 0.5397], ["Si", 0.1664, 0.1671, 0.538], ["Si", 0.3339, 0.5001, 0.5393], ["Si", 0.4998, 0.8335, 0.5397], ["Si", 0.5001, 0.3338, 0.5391], ["Si", 0.6667, 0.6667, 0.5378], ["Si", 0.8337, 0.0006, 0.5393], ["Si", 0.6662, 0.1659, 0.5399], ["Si", 0.8333, 0.4993, 0.5398], ["Si", 0.0004, 0.8344, 0.539], ["Si", 0.9992, 0.3334, 0.54], ["C", 0.1667, 0.5, 0.5256], ["C", 0.3333, 0.8333, 0.5256], ["C", 0.1667, 1.0, 0.5256], ["C", 0.3333, 0.3333, 0.5256], ["C", 0.5, 0.6667, 0.5256], ["C", 0.5, 0.1667, 0.5256], ["C", 0.6667, 0.5, 0.5256], ["C", 0.8333, 0.8333, 0.5256], ["C", 0.6667, 1.0, 0.5256], ["C", 0.8333, 0.3333, 0.5256], ["C", 0.0, 0.6667, 0.5256], ["C", 0.0, 0.1667, 0.5256], ["Si", 0.1667, 0.5, 0.4846], ["Si", 0.3333, 0.8333, 0.4846], ["Si", 0.1667, 1.0, 0.4846], ["Si", 0.3333, 0.3333, 0.4846], ["Si", 0.5, 0.6667, 0.4846], ["Si", 0.5, 0.1667, 0.4846], ["Si", 0.6667, 0.5, 0.4846], ["Si", 0.8333, 0.8333, 0.4846], ["Si", 0.6667, 1.0, 0.4846], ["Si", 0.8333, 0.3333, 0.4846], ["Si", 0.0, 0.6667, 0.4846], ["Si", 0.0, 0.1667, 0.4846], ["C", 0.1667, 0.6667, 0.4709], ["C", 0.3333, 0.0, 0.4709], ["C", 0.1667, 0.1667, 0.4709], ["C", 0.3333, 0.5, 0.4709], ["C", 0.5, 0.8333, 0.4709], ["C", 0.5, 0.3333, 0.4709], ["C", 0.6667, 0.6667, 0.4709], ["C", 0.8333, 0.0, 0.4709], ["C", 0.6667, 0.1667, 0.4709], ["C", 0.8333, 0.5, 0.4709], ["C", 0.0, 0.8333, 0.4709], ["C", 0.0, 0.3333, 0.4709], ["Si", 0.1667, 0.6667, 0.43], ["Si", 0.3333, 0.0, 0.43], ["Si", 0.1667, 0.1667, 0.43], ["Si", 0.3333, 0.5, 0.43], ["Si", 0.5, 0.8333, 0.43], ["Si", 0.5, 0.3333, 0.43], ["Si", 0.6667, 0.6667, 0.43], ["Si", 0.8333, 0.0, 0.43], ["Si", 0.6667, 0.1667, 0.43], ["Si", 0.8333, 0.5, 0.43], ["Si", 0.0, 0.8333, 0.43], ["Si", 0.0, 0.3333, 0.43], ["C", 1.0, 0.5, 0.4165], ["C", 0.1667, 0.8333, 0.4165], ["C", 0.0, 0.0, 0.4165], ["C", 0.1667, 0.3333, 0.4165], ["C", 0.3333, 0.6667, 0.4165], ["C", 0.3333, 0.1667, 0.4165], ["C", 0.5, 0.5, 0.4165], ["C", 0.6667, 0.8333, 0.4165], ["C", 0.5, 1.0, 0.4165], ["C", 0.6667, 0.3333, 0.4165], ["C", 0.8333, 0.6667, 0.4165], ["C", 0.8333, 0.1667, 0.4165], ["Si", 1.0, 0.5, 0.3755], ["Si", 0.1667, 0.8333, 0.3755], ["Si", 0.0, 0.0, 0.3755], ["Si", 0.1667, 0.3333, 0.3755], ["Si", 0.3333, 0.6667, 0.3755], ["Si", 0.3333, 0.1667, 0.3755], ["Si", 0.5, 0.5, 0.3755], ["Si", 0.6667, 0.8333, 0.3755], ["Si", 0.5, 1.0, 0.3755], ["Si", 0.6667, 0.3333, 0.3755], ["Si", 0.8333, 0.6667, 0.3755], ["Si", 0.8333, 0.1667, 0.3755], ["C", 0.1667, 0.6667, 0.3618], ["C", 0.3333, 0.0, 0.3618], ["C", 0.1667, 0.1667, 0.3618], ["C", 0.3333, 0.5, 0.3618], ["C", 0.5, 0.8333, 0.3618], ["C", 0.5, 0.3333, 0.3618], ["C", 0.6667, 0.6667, 0.3618], ["C", 0.8333, 0.0, 0.3618], ["C", 0.6667, 0.1667, 0.3618], ["C", 0.8333, 0.5, 0.3618], ["C", 0.0, 0.8333, 0.3618], ["C", 0.0, 0.3333, 0.3618], ["H", 0.1667, 0.6667, 0.3387], ["H", 0.3333, 0.0, 0.3387], ["H", 0.1667, 0.1667, 0.3387], ["H", 0.3333, 0.5, 0.3387], ["H", 0.5, 0.8333, 0.3387], ["H", 0.5, 0.3333, 0.3387], ["H", 0.6667, 0.6667, 0.3387], ["H", 0.8333, 0.0, 0.3387], ["H", 0.6667, 0.1667, 0.3387], ["H", 0.8333, 0.5, 0.3387], ["H", 0.0, 0.8333, 0.3387], ["H", 0.0, 0.3333, 0.3387], ["Si", 0.9972, 0.4993, 0.9979], ["Si", 0.1613, 0.8312, 0.0018], ["Si", 0.0002, 0.9936, 0.0016], ["Si", 0.1683, 0.3326, 0.9988], ["Si", 0.3325, 0.6669, 0.9971], ["Si", 0.3313, 0.1641, 0.0088], ["Si", 0.4998, 0.4977, 0.0019], ["Si", 0.6641, 0.8288, 0.9986], ["Si", 0.4972, 0.9989, 0.9986], ["Si", 0.6652, 0.3327, 0.0011], ["Si", 0.8312, 0.664, 0.998], ["Si", 0.8342, 0.1645, 0.9967], ["C", 0.166, 0.6661, 0.0125], ["C", 0.3311, 0.997, 0.0145], ["C", 0.1645, 0.1644, 0.0143], ["C", 0.3337, 0.5004, 0.0128], ["C", 0.4987, 0.833, 0.0124], ["C", 0.4986, 0.3309, 0.0153], ["C", 0.6659, 0.6643, 0.0136], ["C", 0.8336, 0.9981, 0.0122], ["C", 0.6666, 0.1654, 0.012], ["C", 0.8312, 0.4984, 0.0132], ["C", 0.9961, 0.8283, 0.0149], ["C", 0.9996, 0.332, 0.0121], ["Si", 0.1664, 0.6659, 0.0538], ["Si", 0.3331, 0.9988, 0.0557], ["Si", 0.1655, 0.1664, 0.0556], ["Si", 0.3333, 0.5014, 0.0539], ["Si", 0.4998, 0.833, 0.0535], ["Si", 0.5004, 0.3336, 0.0561], ["Si", 0.6668, 0.6668, 0.0542], ["Si", 0.8329, 0.9995, 0.0537], ["Si", 0.6679, 0.1664, 0.0537], ["Si", 0.8335, 0.4999, 0.054], ["Si", 0.998, 0.8311, 0.055], ["Si", 0.9995, 0.3333, 0.0533], ["C", 0.1667, 0.5, 0.0681], ["C", 0.3333, 0.8333, 0.0681], ["C", 0.1667, 1.0, 0.0681], ["C", 0.3333, 0.3333, 0.0681], ["C", 0.5, 0.6667, 0.0681], ["C", 0.5, 0.1667, 0.0681], ["C", 0.6667, 0.5, 0.0681], ["C", 0.8333, 0.8333, 0.0681], ["C", 0.6667, 1.0, 0.0681], ["C", 0.8333, 0.3333, 0.0681], ["C", 0.0, 0.6667, 0.0681], ["C", 0.0, 0.1667, 0.0681], ["Si", 0.1667, 0.5, 0.1091], ["Si", 0.3333, 0.8333, 0.1091], ["Si", 0.1667, 1.0, 0.1091], ["Si", 0.3333, 0.3333, 0.1091], ["Si", 0.5, 0.6667, 0.1091], ["Si", 0.5, 0.1667, 0.1091], ["Si", 0.6667, 0.5, 0.1091], ["Si", 0.8333, 0.8333, 0.1091], ["Si", 0.6667, 1.0, 0.1091], ["Si", 0.8333, 0.3333, 0.1091], ["Si", 0.0, 0.6667, 0.1091], ["Si", 0.0, 0.1667, 0.1091], ["C", 0.1667, 0.6667, 0.1228], ["C", 0.3333, 0.0, 0.1228], ["C", 0.1667, 0.1667, 0.1228], ["C", 0.3333, 0.5, 0.1228], ["C", 0.5, 0.8333, 0.1228], ["C", 0.5, 0.3333, 0.1228], ["C", 0.6667, 0.6667, 0.1228], ["C", 0.8333, 0.0, 0.1228], ["C", 0.6667, 0.1667, 0.1228], ["C", 0.8333, 0.5, 0.1228], ["C", 0.0, 0.8333, 0.1228], ["C", 0.0, 0.3333, 0.1228], ["Si", 0.1667, 0.6667, 0.1637], ["Si", 0.3333, 0.0, 0.1637], ["Si", 0.1667, 0.1667, 0.1637], ["Si", 0.3333, 0.5, 0.1637], ["Si", 0.5, 0.8333, 0.1637], ["Si", 0.5, 0.3333, 0.1637], ["Si", 0.6667, 0.6667, 0.1637], ["Si", 0.8333, 0.0, 0.1637], ["Si", 0.6667, 0.1667, 0.1637], ["Si", 0.8333, 0.5, 0.1637], ["Si", 0.0, 0.8333, 0.1637], ["Si", 0.0, 0.3333, 0.1637], ["C", 1.0, 0.5, 0.1772], ["C", 0.1667, 0.8333, 0.1772], ["C", 0.0, 0.0, 0.1772], ["C", 0.1667, 0.3333, 0.1772], ["C", 0.3333, 0.6667, 0.1772], ["C", 0.3333, 0.1667, 0.1772], ["C", 0.5, 0.5, 0.1772], ["C", 0.6667, 0.8333, 0.1772], ["C", 0.5, 1.0, 0.1772], ["C", 0.6667, 0.3333, 0.1772], ["C", 0.8333, 0.6667, 0.1772], ["C", 0.8333, 0.1667, 0.1772], ["Si", 1.0, 0.5, 0.2182], ["Si", 0.1667, 0.8333, 0.2182], ["Si", 0.0, 0.0, 0.2182], ["Si", 0.1667, 0.3333, 0.2182], ["Si", 0.3333, 0.6667, 0.2182], ["Si", 0.3333, 0.1667, 0.2182], ["Si", 0.5, 0.5, 0.2182], ["Si", 0.6667, 0.8333, 0.2182], ["Si", 0.5, 1.0, 0.2182], ["Si", 0.6667, 0.3333, 0.2182], ["Si", 0.8333, 0.6667, 0.2182], ["Si", 0.8333, 0.1667, 0.2182], ["C", 0.1667, 0.6667, 0.2319], ["C", 0.3333, 0.0, 0.2319], ["C", 0.1667, 0.1667, 0.2319], ["C", 0.3333, 0.5, 0.2319], ["C", 0.5, 0.8333, 0.2319], ["C", 0.5, 0.3333, 0.2319], ["C", 0.6667, 0.6667, 0.2319], ["C", 0.8333, 0.0, 0.2319], ["C", 0.6667, 0.1667, 0.2319], ["C", 0.8333, 0.5, 0.2319], ["C", 0.0, 0.8333, 0.2319], ["C", 0.0, 0.3333, 0.2319], ["H", 0.1667, 0.6667, 0.255], ["H", 0.3333, 0.0, 0.255], ["H", 0.1667, 0.1667, 0.255], ["H", 0.3333, 0.5, 0.255], ["H", 0.5, 0.8333, 0.255], ["H", 0.5, 0.3333, 0.255], ["H", 0.6667, 0.6667, 0.255], ["H", 0.8333, 0.0, 0.255], ["H", 0.6667, 0.1667, 0.255], ["H", 0.8333, 0.5, 0.255], ["H", 0.0, 0.8333, 0.255], ["H", 0.0, 0.3333, 0.255], ["La", 0.6292, 0.1528, 0.926], ["O", 0.51, 0.4754, 0.9663], ["O", 0.3889, 0.2742, 0.8468], ["O", 0.8197, 0.1487, 0.6308], ["La", 0.1932, 0.5114, 0.8611], ["O", 0.9934, 0.5033, 0.9633], ["O", 0.6634, 0.8177, 0.9638], ["La", 0.9741, 0.2674, 0.6702], ["O", 0.2941, 0.4536, 0.9005], ["O", 0.826, 0.3095, 0.7676], ["La", 0.3029, 0.8327, 0.9233], ["O", 0.4868, 0.9876, 0.6314], ["O", 0.2482, 0.5872, 0.7724], ["La", 0.9119, 0.8131, 0.7682], ["La", 0.4148, 0.05, 0.8472], ["O", 0.4763, 0.8891, 0.8107], ["O", 0.8939, 0.8231, 0.8192], ["B", 0.5143, 0.3457, 0.8309], ["O", 0.2449, 0.9693, 0.8083], ["O", 0.5742, 0.4865, 0.8206], ["O", 0.2393, 0.9542, 0.6864], ["La", 0.9907, 0.8984, 0.6712], ["O", 0.1171, 0.6202, 0.8998], ["O", 0.0469, 0.2878, 0.732], ["O", 0.8304, 0.1567, 0.9613], ["O", 0.0113, 0.5042, 0.8256], ["O", 0.6412, 0.3138, 0.6294], ["O", 0.7064, 0.6874, 0.6686], ["O", 0.8566, 0.0201, 0.6922], ["O", 0.2195, 0.789, 0.7228], ["La", 0.6244, 0.2755, 0.7321], ["O", 0.4392, 0.664, 0.8321], ["O", 0.7048, 0.8202, 0.7495], ["O", 0.0241, 0.1551, 0.907], ["O", 0.5902, 0.0912, 0.6957], ["B", 0.1755, 0.1829, 0.6393], ["O", 0.1773, 0.1894, 0.6701], ["O", 0.7138, 0.7399, 0.9002], ["O", 0.8175, 0.6818, 0.6266], ["La", 0.4521, 0.1505, 0.6645], ["La", 0.0608, 0.7516, 0.8393], ["La", 0.7973, 0.4647, 0.8003], ["La", 0.0537, 0.5203, 0.728], ["O", 0.0394, 0.0471, 0.6281], ["La", 0.6268, 0.6297, 0.7174], ["O", 0.8566, 0.3691, 0.6996], ["O", 0.3315, 0.6662, 0.9618], ["O", 0.4702, 0.7135, 0.688], ["B", 0.4125, 0.778, 0.83], ["O", 0.0355, 0.6943, 0.7806], ["O", 0.0997, 0.2938, 0.8362], ["O", 0.6805, 0.8083, 0.6272], ["La", 0.4429, 0.5537, 0.7811], ["O", 0.9949, 0.0719, 0.7726], ["O", 0.7185, 0.5401, 0.7568], ["O", 0.0211, 0.9814, 0.9659], ["O", 0.1717, 0.3145, 0.6285], ["La", 0.3671, 0.4937, 0.6679], ["O", 0.4742, 0.0056, 0.9643], ["La", 0.0623, 0.3654, 0.7911], ["O", 0.6376, 0.3382, 0.9654], ["La", 0.8704, 0.5783, 0.9142], ["La", 0.0548, 0.3749, 0.93], ["O", 0.5894, 0.2732, 0.825], ["O", 0.2699, 0.3215, 0.7847], ["O", 0.4064, 0.0745, 0.9001], ["La", 0.8419, 0.952, 0.9272], ["B", 0.1842, 0.8896, 0.713], ["O", 0.09, 0.925, 0.7267], ["La", 0.4963, 0.637, 0.9271], ["O", 0.3064, 0.1849, 0.6273], ["B", 0.0675, 0.8946, 0.9516], ["La", 0.6983, 0.7025, 0.8511], ["La", 0.2475, 0.1872, 0.8959], ["La", 0.2302, 0.2101, 0.7388], ["O", 0.9943, 0.4981, 0.632], ["O", 0.3091, 0.7774, 0.8492], ["O", 0.5376, 0.8852, 0.9125], ["La", 0.2963, 0.859, 0.7721], ["O", 0.1655, 0.0024, 0.8617], ["O", 0.1553, 0.8517, 0.9661], ["O", 0.9873, 0.6857, 0.6852], ["O", 0.8425, 0.614, 0.8631], ["O", 0.1498, 0.842, 0.6297], ["B", 0.5795, 0.4138, 0.9508], ["La", 0.2137, 0.7235, 0.6636], ["O", 0.8375, 0.6701, 0.9632], ["O", 0.5691, 0.3741, 0.691], ["La", 0.6278, 0.9298, 0.6674], ["O", 0.5485, 0.5423, 0.6283], ["O", 0.0521, 0.8791, 0.9229], ["La", 0.7966, 0.4912, 0.6632], ["O", 0.5838, 0.4213, 0.9222], ["O", 0.8326, 0.3444, 0.9101], ["O", 0.3964, 0.1201, 0.7475], ["B", 0.6864, 0.6808, 0.6381], ["O", 0.1619, 0.4971, 0.6843], ["La", 0.1333, 0.1112, 0.8193], ["O", 0.4049, 0.4581, 0.7308], ["O", 0.3369, 0.6521, 0.6303], ["O", 0.1776, 0.3196, 0.9646], ["La", 0.8277, 0.0817, 0.7408]]}, "definitions": "The barrier for holes is the channel's valence edge less the insulator's, and that for electrons is the insulator's conduction edge less the channel's. By our own rule, the glass's valence edge passes over one filled level for every 20 anions, which in oxides usually puts it 0.2 to 0.7 eV under the highest, and with nitrogen can put it further. Its conduction edge passes over up to as many empty levels that are spread over fewer than ten atoms.", "notes_on_the_results": {"known_limit": "Against 12 measured cases on GaN and SiC, ten of this method's conduction edges were within about 0.8 eV, as often high as low. MgO's was about 3 eV too low, and that of an oxide of Al and Ti 1.5 eV too high. So a change in the barrier for electrons between insulators was no better than predicting none. "}, "run_times": ["r²SCAN and HSE06 on the channel's crystal (8 atoms): 8 s on 16 vCPUs (Intel Xeon).", "melt, quench and vibrations of the glass with PET-MAD, 6 runs (100 atoms): 1,336 to 2,156 s each on 4 vCPUs (AMD EPYC).", "r²SCAN relaxation of the glass in the DFT code, 6 runs (100 atoms): 276 to 1,097 s each on 16 vCPUs (AMD EPYC, Intel Xeon).", "levels of the glass in the DFT code, once with HSE06 and twice with dielectric-dependent PBE0, 6 runs (100 atoms): 235 to 538 s each on 16 vCPUs (AMD EPYC, Intel Xeon).", "melt and quench of the insulator on the channel with PET-MAD, 10 runs (270 atoms): 1,146 to 1,769 s each on 16 vCPUs (AMD EPYC).", "r²SCAN relaxation of the stack in the DFT code, 10 runs (366 atoms): 271 to 1,052 s each on 16 vCPUs (AMD EPYC, Intel Xeon)."]}